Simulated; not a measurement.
{"formula": "AgAu3Ga", "space_group": "P2_1/m", "property": "relaxed structure and formation energy", "method": {"name": "r²SCAN", "program": "dft", "known_error": "On alloys and other crystals with few anions or none in our tests, it missed measured formation enthalpies by 0.05 eV per atom and volumes by 1.5% on average. Its competing phases and elements may have used any of our builds. Put on one zero, their energies agreed within 0.13 meV per atom in nine of ten, but about one magnetic run in fifty ended in another state."}, "notes": ["DFT took every step of the relaxation. No distortion of lower symmetry was looked for, except any that an order of spins or orbitals brings, so the crystal may be unstable against one.", "The values with spin–orbit coupling rest on a further run, with no atom moved. All the others leave it out.", "The hull is built from a list of measured and predicted phases of these elements, in the same method. Most of those were relaxed by a learned potential and then loosely by DFT, which in a few left the potential's cell as it was.", "In our tests the cohesive energies of 22 transition metals missed by 0.4 eV per atom on average, and a compound carries its elements' errors in proportion.", "The states at the Fermi level are averaged over about 0.1 eV.", "A label such as Au1 counts that element's sites, in the structure's order.", "The formation energy is relative to fcc Ag, fcc Au and α-Ga.", "Our list of phases has no other structure of this formula, so none was compared."], "caution": "Some of these results are doubtful; see the notes after them.", "structure": {"cell": {"a": 6.982, "b": 2.979, "c": 8.758, "beta": 106.55}, "sites": [["Ag", "2e", 0.0537, 0.25, 0.151], ["Au", "2e", 0.2172, 0.25, 0.724], ["Au", "2e", 0.6549, 0.25, -0.0409], ["Au", "2e", 0.7787, 0.25, 0.5572], ["Ga", "2e", 0.4599, 0.25, 0.308]], "relaxed_in": "r²SCAN", "before_relaxation": {"source": "a calculated one from the Alexandria database", "space_group": "P2_1/m", "cell": {"a": 7.276, "b": 2.952, "c": 8.621, "beta": 106.14}, "sites": [["Ag", "2e", 0.0832, 0.25, 0.1537], ["Au", "2e", 0.1404, 0.25, 0.6611], ["Au", "2e", 0.6835, 0.25, 0.0207], ["Au", "2e", 0.6998, 0.25, 0.5653], ["Ga", "2e", 0.4938, 0.25, 0.2536]]}}, "values": {"formation_energy_eV_per_atom": -0.062, "energy_above_hull_meV_per_atom": 67, "cohesive_energy_eV_per_atom": 3.26, "band_gap_eV": 0.0, "states_at_fermi_level_per_eV_per_atom": 0.31, "unenhanced_sommerfeld_coefficient_mJ_per_K2_per_mol_of_atoms": 0.73, "density_g_per_cm3": 14.62, "volume_Å3_per_atom": 17.46, "magnetic_order": "none", "formation_energy_with_spin_orbit_eV_per_atom": -0.062, "band_gap_with_spin_orbit_eV": 0.0, "states_at_fermi_level_with_spin_orbit_per_eV_per_atom": 0.32, "dimensions_of_bonding": 3, "is_polar": false, "nearest_neighbours_Å": {"Au–Ga": 2.64, "Ag–Ga": 2.78}, "neighbours": {"Ag": "1 Ga at 2.78 Å, 7 Au (1 at 2.81, 2 at 2.86 and 4 at 2.90 Å) and 4 Ag (2 at 2.94 and 2 at 2.98 Å) [cuboctahedron]", "Au1": "2 Ga at 2.78 Å, 2 Ag at 2.86 Å and 8 Au at 2.89 to 3.16 Å [distorted cuboctahedron]", "Au2": "2 Ga at 2.70 Å, 3 Ag (1 at 2.81 and 2 at 2.90 Å) and 7 Au at 2.88 to 3.16 Å [cuboctahedron]", "Au3": "3 Ga (1 at 2.64 and 2 at 2.74 Å), 5 Au (2 at 2.89, 2 at 2.98 and 1 at 2.99 Å) and 2 Ag at 2.90 Å", "Ga": "7 Au at 2.64 to 2.78 Å, 1 Ag at 2.78 Å and 2 Ga at 2.98 Å"}, "lowest_mixture_of_other_formulas": [{"formula": "Ag2Au3", "space_group": "P4/m", "share_of_atoms": 0.5, "formation_energy_eV_per_atom": -0.071, "structure_is_from": "OQMD"}, {"formula": "Au3Ga2", "space_group": "Pnma", "share_of_atoms": 0.5, "formation_energy_eV_per_atom": -0.187, "structure_is_from": "Alexandria"}], "energy_above_that_mixture_meV_per_atom": 67, "lower_form_from_a_second_start": {"space_group": "P2_1/m", "cell": {"a": 7.106, "b": 2.832, "c": 8.989, "beta": 91.97}, "sites": [["Ag", "2e", -0.0168, 0.25, 0.1452], ["Au", "2e", 0.2917, 0.25, 0.6712], ["Au", "2e", 0.6741, -0.25, 0.001], ["Au", "2e", 0.8656, 0.25, 0.5931], ["Ga", "2e", 0.4009, 0.25, 0.2816]]}}, "notes_on_the_results": {"notes": ["The crystal's relaxation moved far from the starting structure.", "Started from a learned potential's guess instead, DFT relaxes the crystal into another form, with space group P2_1/m and 18.08 Å³ per atom, which is 22 meV per atom lower, and which the energy above the hull doesn't count.", "Neighbours in that form: Ag has 7 Au at 2.81 to 2.96 Å, 4 Ag (2 at 2.83 and 2 at 2.99 Å) and 1 Ga at 3.17 Å. Au1 has 2 Ga at 2.63 Å, 6 Au (2 at 2.83, 3 at 2.95 and 1 at 3.08 Å) and 2 Ag at 2.96 Å. Au2 has 1 Ga at 2.58 Å, 3 Ag (1 at 2.81 and 2 at 2.88 Å) and 5 Au (2 at 2.83, 2 at 2.85 and 1 at 2.95 Å). Au3 has 2 Ga at 2.65 Å, 7 Au (2 at 2.83, 4 at 2.95 and 1 at 3.08 Å) and 2 Ag at 2.92 Å. Ga has 5 Au (1 at 2.58, 2 at 2.63 and 2 at 2.65 Å), 2 Ga at 2.83 Å and 1 Ag at 3.17 Å.", "The other values and the later notes are of the crystal, and not of that form.", "No lower state came from starting with parallel spins."]}, "run_times": {"relaxation_and_ground_state": ["The learned potential PET-MAD, first guess at the structure, which DFT may not use (10 atoms): 22 s on 4 vCPUs (AMD EPYC).", "r²SCAN single point, 4 runs (10 atoms): from 12 s (48 k-points, spin-polarised) to 14 s (192 k-points, light settings) on 4 vCPUs (AMD EPYC), summing to 52 s.", "r²SCAN single point, 6 runs (10 atoms): from 8 s (180 k-points, spin-polarised, light settings) to 17 s (504 k-points) on 16 vCPUs, summing to 65 s.", "r²SCAN relaxation, 8 runs (10 atoms): from 8 s (216 k-points, 2 steps) to 36 s (216 k-points, 17 steps) on 16 vCPUs (AMD EPYC), summing to 2.7 min.", "r²SCAN single point with band energies (10 atoms, 270 k-points, bands at 354 k-points): 22 s on 16 vCPUs (AMD EPYC).", "r²SCAN single point with density of states (10 atoms, 120 k-points, 960-point k-mesh for the density of states): 17 s on 16 vCPUs (Intel Xeon).", "r²SCAN+SOC single point with density of states (10 atoms, 120 k-points, 960-point k-mesh for the density of states): 41 s on 16 vCPUs (AMD EPYC).", "Together these used 87 vCPU-minutes."]}}